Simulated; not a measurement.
{"formula": "RhGaAl2", "space_group": "Cmcm", "property": "optical response and colour of a metal", "method": {"name": "r²SCAN", "program": "dft", "known_error": "In our tests on 21 metals, its reflectance near 633 nm missed the measured one by 4 percentage points in the median, but by 19 to 28 in copper, TiN and AuAl₂, and in an earlier test by 38 in VN."}, "notes": ["The spectrum is that of independent particles, without local fields or spin–orbit coupling. The free electrons' damping isn't calculated, but taken as 0.1 eV. The transitions between bands are smeared by 0.1 eV, and their lifetimes, which would smooth peaks and dips, are left out.", "A reflectance is a flat surface's at normal incidence, and the colour is that of its mirror reflection in daylight. They and ε are means over polarisations. The film is free-standing and has that mean ε, and the sunlight is AM1.5G. The sphere is far smaller than the wavelength, and a value for a range is a mean over photon energy. The dip is the lowest clear local minimum from 390 to 750 nm, and its place is only rough.", "The lowest plasmon is taken as the first energy at which ε₁ rises through zero with an ε₂ under 2, or under 5 if that zero is sharp. The strongest peak of energy loss can lie far higher. Over 8 eV ε₁ often grazes zero, so the plasmon can be many eV wide, and another zero could have counted. Its energy hasn't been tested against measurement."], "structure": {"cell": {"a": 3.103, "b": 9.423, "c": 8.268}, "sites": [["Rh", "4c", 0, 0.2406, 0.25], ["Ga", "4c", 0, 0.9621, 0.25], ["Al", "8f", 0, 0.3638, 0.5372]], "relaxed_in": "r²SCAN", "starting_structure": "a calculated one from the Alexandria database"}, "values": {"unscreened_plasma_energy_of_free_electrons_eV": 4.69, "least_unscreened_plasma_energy_over_polarisations_eV": 3.93, "polarisation_of_plasmon_and_onset": "along c", "lowest_plasmon_eV": 18.17, "interband_onset_eV": null, "reflectance_percent": {"450 nm": 51, "550 nm": 51, "633 nm": 53, "650 nm": 53}, "permittivity_at_633_nm": {"ε1": 4.7, "ε2": 23}, "dip_in_reflectance": {"wavelength_nm": 500, "reflectance_percent": 49}, "interband_ε2": {"0.5 eV": 34, "0.75 eV": 22, "1 eV": 21, "1.25 eV": 27, "1.5 eV": 27, "2 eV": 22, "3 eV": 21, "5 eV": 11}, "colour_CIELAB": {"L*": 77, "a*": 2, "b*": 0, "C*": 2}, "sunlight_absorbed_by_an_opaque_piece_percent": 45, "daylight_through_a_10_nm_film_percent": 22, "width_of_hyperbolic_range_eV": 0.0, "absorption_of_a_small_sphere_in_water_um2_per_um3": {"400 to 700 nm": 11, "700 to 1350 nm": 4.8}, "mean_interband_ε2_from_800_to_2500_nm": 25}, "ground_state": {"method": "r²SCAN", "program": "dft", "energy_above_hull_meV_per_atom": 81, "magnetic_order": "none"}, "notes_on_the_results": {"notes": ["The free electrons' plasma energy is 4.69 eV (3.9 along a, 4.7 along b and 5.4 along c). The plasmon is given for light polarised along c, where the crystal conducts best. That polarisation's ε₁ first rises through zero at 1.14 eV, but with an ε₂ of 29 that is too damped to count as a plasmon. The lowest zero that is sharp, or has little loss, is the plasmon at 18.17 eV.", "Up to 8 eV, the mean ε₂ of the transitions between bands has local peaks of 37 at 0.4 eV and 28 at 1.4 eV. For light polarised along c, the ε₂ of the transitions between bands is already over 1 at 0.3 eV, the lowest energy that is looked at, so no onset is given. A clear window, in which it stays under 1 just above the plasmon, is looked for only where the plasmon lies under 5 eV.", "At 633 nm, by axis, ε is 8.2 + 26i along a, 6.6 + 20i along b and −0.83 + 22i along c. Depending on the polarisation, it reflects 54% along a, 49% along b and 56% along c, a contrast of 7 points.", "The absorption of a small sphere of it in water has no strong, clear peak between 0.5 and 5 eV, but rises to 47 μm² per μm³ by 5 eV. The sphere's plasmon needs ε₁ near −3.5 and a small ε₂.", "From 1.41 eV to 2.10 eV, ε₁ is negative for one polarisation and positive for another, and that is the widest of several such stretches. But to count as hyperbolic it has to be larger in size than ε₂ in both, and no such range is 0.05 eV wide. Within that stretch it comes nearest at 1.60 eV, where ε is 9.3 + 25i along a, 5.0 + 24i along b and −3.7 + 27i along c."]}, "run_times": {"this_property": ["r²SCAN single point with independent-particle optics (8 atoms, 576 k-points, 288-point k-mesh for the optics, 86 bands, k·p interpolation between the k-points): 97 s on 4 vCPUs (AMD EPYC)."]}}